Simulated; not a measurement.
{"formula": "NaBaPdH3", "space_group": "P6_3/mmc", "property": "Seebeck coefficient against doping and temperature", "of": {"carriers": "electrons"}, "method": {"name": "Boltzmann equation at a constant relaxation time, on HSE06's bands with spin–orbit coupling, as our own script fitted them to its levels and r²SCAN's", "program": "The DFT code and BoltzTraP2 26.3.1", "known_error": "In our only tests with gaps over 1 eV in r²SCAN, on three oxides and TiCoSb, whose gaps reach 2.2 eV, it fell short of all 14 measured coefficients, typically by a third."}, "notes": ["BoltzTraP2 interpolated the bands from 357 k-points that symmetry leaves distinct, and misses further points near the edges by about 3 meV.", "Each mass is that of one parabolic band with as many electrons and the same conductivity or Seebeck coefficient.", "The values without an axis are for grains of all orientations side by side.", "While one sign of carrier conducts, the coefficient depends on how the relaxation time changes with energy, and not on its length. The second set of values has scattering in proportion to the density of states, which in doped crystals missed measurements by more, nearly always falling short, and sometimes had the wrong sign.", "Doping only moves the Fermi level in the static crystal's bands, which is crude at 10²¹ per cm³. Phonon drag and polarons are left out, and whether the crystal can be so doped or so heated isn't calculated.", "The remaining notes are on the crystal's structure and ground state.", "The gap in r²SCAN is typically 20 to 30% too narrow, by our tests."], "caution": "Some of these results are doubtful; see the notes after them.", "structure": {"cell": {"a": 6.066, "c": 6.055}, "sites": [["Na", "2a", 0, 0, 0], ["Ba", "2c", "1/3", "2/3", 0.25], ["Pd", "2d", "1/3", "2/3", 0.75], ["H", "6h", 0.8312, 0.6624, 0.25]], "relaxed_in": "r²SCAN", "starting_structure": "a calculated one from the Materials Project"}, "values": {"net_doping_per_cm3": [1e+18, 1e+19, 1e+20, 1e+21], "seebeck_coefficient_microvolt_per_K": {"300 K": [-590, -393, -206, -82], "600 K": [-699, -501, -307, -137], "900 K": [-752, -554, -357, -170]}, "seebeck_coefficient_with_scattering_by_density_of_states_microvolt_per_K": {"300 K": [-525, -327, -140, -28], "600 K": [-624, -426, -234, -91], "900 K": [-695, -496, -302, -138]}, "seebeck_coefficient_by_axis_microvolt_per_K": {"a": {"300 K": [-579, -382, -194, -53], "600 K": [-668, -470, -274, -95], "900 K": [-712, -513, -316, -126]}, "c": {"300 K": [-598, -400, -213, -95], "600 K": [-715, -518, -324, -153], "900 K": [-768, -570, -373, -183]}}, "conductivity_over_relaxation_time_1e18_per_ohm_m_s": {"300 K": [0.057, 0.56, 5.5, 45], "600 K": [0.048, 0.48, 4.7, 41], "900 K": [0.042, 0.42, 4.1, 37]}, "conductivity_over_relaxation_time_by_axis_1e18_per_ohm_m_s": {"a": {"300 K": [0.034, 0.34, 3.2, 21], "600 K": [0.024, 0.24, 2.3, 17], "900 K": [0.018, 0.18, 1.7, 13]}, "c": {"300 K": [0.1, 1.0, 10, 92], "600 K": [0.095, 0.95, 9.4, 89], "900 K": [0.089, 0.89, 8.9, 86]}}, "fermi_level_above_the_conduction_band_bottom_eV": {"300 K": [-0.11, -0.05, 0.02, 0.14], "600 K": [-0.29, -0.17, -0.04, 0.11], "900 K": [-0.49, -0.31, -0.13, 0.08]}, "conductivity_mass_in_electron_masses": {"300 K": [0.5, 0.5, 0.51, 0.63], "600 K": [0.59, 0.59, 0.6, 0.69], "900 K": [0.68, 0.68, 0.69, 0.75]}, "seebeck_mass_in_electron_masses": {"300 K": [2.1, 2.1, 2.2, 2.9], "600 K": [2.5, 2.5, 2.5, 2.7], "900 K": [2.5, 2.5, 2.5, 2.4]}, "highest_power_factor_over_relaxation_time_1e10_W_per_m_K2_s": {"300 K": 30, "600 K": 78, "900 K": 110}, "doping_at_that_power_factor_per_cm3": {"300 K": 8e+20, "600 K": 9e+20, "900 K": 1e+21}, "seebeck_coefficient_at_that_power_factor_microvolt_per_K": {"300 K": -91, "600 K": -147, "900 K": -170}, "with_a_coefficient_of_at_least_100_microvolt_per_K": {"highest_power_factor_over_relaxation_time_1e10_W_per_m_K2_s": {"300 K": 30}, "doping_at_that_power_factor_per_cm3": {"300 K": 6e+20}, "seebeck_coefficient_at_that_power_factor_microvolt_per_K": {"300 K": -101}}, "gap_of_these_bands_eV": 2.35}, "ground_state": {"method": "r²SCAN", "program": "dft", "energy_above_hull_meV_per_atom": 0, "magnetic_order": "none"}, "notes_on_the_results": {"notes": ["The bands are r²SCAN's, corrected by a fit to HSE06's own levels at 45 k-points. Near the edges the fit misses a point that is left out of it by about 2 meV, on average.", "The bands have a gap of 2.35 eV, against a gap of 1.84 eV in r²SCAN with spin–orbit coupling.", "Within 0.3 eV of their bottom, the conduction bands have minima at a point near k = (0.5, 0, 0.42) (6 valleys) and at a point near k = (0, 0, 0.35) (2 valleys, 0.05 eV higher). Here k is in the reciprocal axes of the conventional cell. Valleys with a barrier of under 15 meV between them count as one.", "The highest power factor is sought among the dopings of 10¹⁷ to 10²¹ per cm³ that give the coefficient the carriers' own sign, and leave the Fermi level within 0.5 eV of the gap. At 900 K it is still rising at one of those limits. At 300 K its coefficient is under 100 μV/K in size, so the carriers' own conduction of heat would leave a poor thermoelectric."]}, "run_times": {"this_property": ["r²SCAN+SOC single point with band energies, 5 runs (12 atoms, 4×4×4 k-mesh): from 6 s (bands at 28 k-points) to 16 s (bands at 141 k-points) on 16 vCPUs (AMD EPYC), summing to 58 s.", "r²SCAN+SOC single point with band energies, 3 runs (12 atoms, 4×4×4 k-mesh): from 15 s (bands at 4 k-points) to 23 s (bands at 5 k-points) on 4 vCPUs (Intel Xeon), summing to 61 s.", "Gaussian-process model of a hybrid's correction to the bands, 3 runs: 2 s each on 4 vCPUs (Intel Xeon), summing to 6 s.", "HSE06+SOC single point with band energies, 2 runs (12 atoms, 3×3×3 k-mesh, light settings): 66 s (bands at 17 k-points) and 90 s (bands at 22 k-points) on 16 vCPUs (AMD EPYC).", "BoltzTraP2, band interpolation and Boltzmann transport (12 atoms, 6 bands, 357 irreducible k-points): 16 s on 4 vCPUs (AMD EPYC).", "BoltzTraP2, band interpolation and search for valleys (12 atoms, 6 bands, 357 irreducible k-points): 13 s on 4 vCPUs (AMD EPYC).", "Together these used 63 vCPU-minutes."]}}